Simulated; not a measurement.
{"material": "Au(111) on Pd₂Si(10−11) (Fe₂P structure)", "family": "metal films on silicides and a germanide", "design": {"metal": "Au(111)", "substrate": "Pd2Si(10-11)"}, "interface": "Au(111) on Pd₂Si(10−11) (Fe₂P structure)", "metal_structure": "fcc", "model": "A clean film on a clean face, at 0 K. It is strained to a common cell with at least six of its atoms to a layer, and never to a smaller one or a multiple of that, even where the two lattices match, so it usually meets the face at many different sites. The work of adhesion is the work to part them, or twice the metal's surface energy if that is less. The contact angle follows from it by the Young–Dupré equation.", "method": "r²SCAN+rVV10 with PAW at 450 eV, in the DFT code. The learned potential PET-MAD searched for the face's reconstruction and the film's placing, and DFT relaxed the lowest that it found, with the ceramic's lower half held and the film's outer layers rigid. There is no dipole correction. Each material's crystal and surface energy, and an insulator's band edges, were calculated once beforehand, and aren't among this design's timed runs.", "check_against_measurements": {"summary": "No measurement of wetting was found for these crystals, so the values are unchecked. On insulating oxides and halides, the same method's changes were 0.73 J/m² off, against 0.84 for predicting none.", "properties": {}}, "work_of_adhesion_J_per_m2": 2.16, "work_to_part_J_per_m2": 2.16, "work_to_part_before_sides_relax_J_per_m2": 2.52, "work_to_part_by_PET_MAD_J_per_m2": 1.58, "given_back_as_sides_relax_J_per_m2": {"film": 0.28, "ceramic": 0.08}, "contact_angle_degrees": 40, "metal_surface_energy_J_per_m2": 1.22, "ceramic_surface_energy_mean_of_both_faces_J_per_m2": 1.93, "first_layer_above_highest_ceramic_atom_angstrom": 1.85, "first_layer_to_nearest_ceramic_atom": {"Au–Pd": {"least_angstrom": 2.64, "mean_angstrom": 2.83, "film_atoms": 12, "film_atoms_near_the_least": 11, "near_means_within_angstrom": 0.35}, "Au–Si": {"least_angstrom": 2.43, "mean_angstrom": 3.08, "film_atoms": 12, "film_atoms_near_the_least": 4, "near_means_within_angstrom": 0.35}}, "in_the_top_angstrom_of_a_cell_of_the_bare_face": "2 Pd and 2 Si", "area_angstrom2": 85.1, "film_principal_strains": [0.0246, -0.049], "angle_as_laid_between_film_shortest_in_plane_bond_and_face_shortest_repeat_degrees": 22.2, "k_mesh": [4, 2, 1], "crystals": ["Pd₂Si is indexed in P-62m, with a = 6.460 Å, c = 3.479 Å, as DFT relaxed it. It started from the Crystallography Open Database's entry 9017376, which PET-MAD relaxed first."], "structure_relaxed_by_PET_MAD": {"cell_angstrom": [[-4.493, 5.801, 0.0], [-10.181, -5.801, 0.0], [0.0, 0.0, 28.459]], "elements": ["Pd", "Pd", "Pd", "Pd", "Pd", "Pd", "Si", "Si", "Pd", "Pd", "Si", "Si", "Si", "Si", "Pd", "Pd", "Pd", "Pd", "Pd", "Pd", "Pd", "Pd", "Pd", "Pd", "Si", "Si", "Pd", "Pd", "Si", "Si", "Si", "Si", "Pd", "Pd", "Pd", "Pd", "Pd", "Pd", "Pd", "Pd", "Pd", "Pd", "Si", "Si", "Pd", "Pd", "Si", "Si", "Si", "Si", "Pd", "Pd", "Pd", "Pd", "Au", "Au", "Au", "Au", "Au", "Au", "Au", "Au", "Au", "Au", "Au", "Au", "Au", "Au", "Au", "Au", "Au", "Au", "Au", "Au", "Au", "Au", "Au", "Au", "Au", "Au", "Au", "Au", "Au", "Au", "Au", "Au", "Au", "Au", "Au", "Au", "Au", "Au", "Au", "Au", "Au", "Au", "Au", "Au", "Au", "Au", "Au", "Au"], "positions_angstrom": [[-10.584, -0.358, 5.5], [-3.247, -0.358, 5.5], [-5.583, 1.277, 5.825], [-8.427, -4.524, 5.825], [-11.185, -4.386, 6.166], [-8.341, 1.415, 6.166], [-9.874, -2.426, 6.376], [-7.03, 3.374, 6.376], [-12.352, -1.913, 6.878], [-5.015, -1.913, 6.878], [-3.288, 1.673, 6.707], [-10.625, 1.673, 6.707], [-14.265, -0.186, 7.255], [-6.928, -0.186, 7.255], [-4.877, 3.381, 7.457], [-7.721, -2.42, 7.457], [-9.458, -0.333, 8.05], [-2.121, -0.333, 8.05], [-4.834, 0.491, 8.306], [-12.172, 0.491, 8.306], [-10.018, -3.676, 8.591], [-7.174, 2.124, 8.591], [-2.618, 2.236, 9.062], [-9.955, 2.236, 9.062], [-11.46, -1.576, 9.264], [-4.123, -1.576, 9.264], [-3.888, 4.705, 9.712], [-6.734, -1.11, 9.73], [-4.956, 2.479, 9.753], [-7.791, -3.336, 9.787], [-1.315, 0.58, 10.295], [-8.646, 0.584, 10.267], [-9.463, -1.7, 10.58], [-6.62, 4.118, 10.613], [-3.833, 0.505, 10.936], [-11.15, 0.521, 10.963], [-6.537, 1.308, 11.126], [-9.377, -4.526, 11.155], [-11.717, -3.151, 11.737], [-8.88, 2.639, 11.774], [-4.27, 3.078, 12.058], [-7.111, -2.705, 12.147], [-13.03, -0.835, 12.074], [-5.689, -0.816, 12.031], [-8.336, -0.195, 12.707], [-0.954, -0.227, 12.81], [-9.453, -2.724, 12.882], [-6.578, 3.123, 12.945], [-2.934, 1.367, 13.263], [-10.298, 1.312, 13.294], [-10.981, -0.99, 13.314], [-3.624, -0.934, 13.306], [-5.556, 1.05, 13.594], [-8.348, -4.748, 13.638], [-14.635, -2.476, 14.913], [-16.92, 1.763, 15.568], [-14.569, 0.306, 15.622], [-17.315, -3.968, 15.694], [-19.38, 0.089, 15.925], [-16.956, -1.199, 15.707], [-19.778, -5.535, 15.546], [-21.875, -1.038, 15.236], [-19.702, -2.699, 14.849], [-22.411, -6.955, 15.727], [-24.428, -2.629, 15.382], [-22.009, -3.908, 15.95], [-15.402, -1.106, 18.088], [-13.086, -2.556, 18.07], [-15.208, 1.85, 18.043], [-17.97, -2.536, 18.095], [-15.606, -3.975, 18.088], [-17.73, 0.371, 18.188], [-20.455, -3.979, 18.195], [-18.158, -5.451, 18.024], [-20.346, -1.137, 18.181], [-23.073, -5.444, 18.155], [-20.698, -6.88, 18.06], [-22.865, -2.494, 18.144], [-16.116, 0.405, 20.592], [-13.77, -1.045, 20.592], [-11.424, -2.495, 20.592], [-18.662, -1.045, 20.592], [-16.316, -2.495, 20.592], [-13.969, -3.945, 20.592], [-21.207, -2.495, 20.592], [-18.861, -3.945, 20.592], [-16.515, -5.396, 20.592], [-23.752, -3.945, 20.592], [-21.406, -5.396, 20.592], [-19.06, -6.846, 20.592], [-14.685, -2.495, 22.959], [-16.832, 1.855, 22.959], [-14.486, 0.405, 22.959], [-17.23, -3.945, 22.959], [-19.378, 0.405, 22.959], [-17.031, -1.045, 22.959], [-19.776, -5.396, 22.959], [-21.923, -1.045, 22.959], [-19.577, -2.495, 22.959], [-22.321, -6.846, 22.959], [-24.468, -2.495, 22.959], [-22.122, -3.945, 22.959]]}, "structure_relaxed_by_DFT": {"cell_angstrom": [[-4.493, 5.801, 0.0], [-10.181, -5.801, 0.0], [0.0, 0.0, 28.459]], "elements": ["Pd", "Pd", "Pd", "Pd", "Pd", "Pd", "Si", "Si", "Pd", "Pd", "Si", "Si", "Si", "Si", "Pd", "Pd", "Pd", "Pd", "Pd", "Pd", "Pd", "Pd", "Pd", "Pd", "Si", "Si", "Pd", "Pd", "Si", "Si", "Si", "Si", "Pd", "Pd", "Pd", "Pd", "Pd", "Pd", "Pd", "Pd", "Pd", "Pd", "Si", "Si", "Pd", "Pd", "Si", "Si", "Si", "Si", "Pd", "Pd", "Pd", "Pd", "Au", "Au", "Au", "Au", "Au", "Au", "Au", "Au", "Au", "Au", "Au", "Au", "Au", "Au", "Au", "Au", "Au", "Au", "Au", "Au", "Au", "Au", "Au", "Au", "Au", "Au", "Au", "Au", "Au", "Au", "Au", "Au", "Au", "Au", "Au", "Au", "Au", "Au", "Au", "Au", "Au", "Au", "Au", "Au", "Au", "Au", "Au", "Au"], "positions_angstrom": [[-10.584, -0.358, 5.5], [-3.247, -0.358, 5.5], [-5.583, 1.277, 5.825], [-8.427, -4.524, 5.825], [-11.185, -4.386, 6.166], [-8.341, 1.415, 6.166], [-9.874, -2.426, 6.376], [-7.03, 3.374, 6.376], [-12.352, -1.913, 6.878], [-5.015, -1.913, 6.878], [-3.288, 1.673, 6.707], [-10.625, 1.673, 6.707], [-14.265, -0.186, 7.255], [-6.928, -0.186, 7.255], [-4.877, 3.381, 7.457], [-7.721, -2.42, 7.457], [-9.458, -0.333, 8.05], [-2.121, -0.333, 8.05], [-4.834, 0.491, 8.306], [-12.172, 0.491, 8.306], [-10.018, -3.676, 8.591], [-7.174, 2.124, 8.591], [-2.618, 2.236, 9.062], [-9.955, 2.236, 9.062], [-11.46, -1.576, 9.264], [-4.123, -1.576, 9.264], [-3.886, 4.714, 9.703], [-6.723, -1.103, 9.733], [-4.957, 2.487, 9.733], [-7.786, -3.328, 9.766], [-1.299, 0.591, 10.284], [-8.63, 0.594, 10.257], [-9.445, -1.69, 10.552], [-6.604, 4.133, 10.585], [-3.832, 0.499, 10.927], [-11.135, 0.516, 10.953], [-6.524, 1.318, 11.114], [-9.359, -4.522, 11.143], [-11.697, -3.106, 11.702], [-8.873, 2.674, 11.749], [-4.278, 3.098, 12.032], [-7.131, -2.707, 12.123], [-13.019, -0.826, 12.054], [-5.719, -0.801, 12.051], [-8.36, -0.174, 12.67], [-0.99, -0.182, 12.781], [-9.475, -2.71, 12.862], [-6.604, 3.159, 12.901], [-2.936, 1.403, 13.206], [-10.281, 1.343, 13.261], [-10.983, -0.961, 13.324], [-3.654, -0.9, 13.319], [-5.596, 1.086, 13.592], [-8.378, -4.741, 13.628], [-14.652, -2.463, 14.838], [-16.961, 1.744, 15.518], [-14.591, 0.309, 15.602], [-17.339, -3.962, 15.693], [-19.413, 0.049, 15.887], [-16.956, -1.197, 15.684], [-19.808, -5.524, 15.528], [-21.92, -1.036, 15.193], [-19.724, -2.685, 14.838], [-22.452, -6.986, 15.693], [-24.431, -2.615, 15.363], [-22.013, -3.907, 15.905], [-15.409, -1.112, 18.029], [-13.105, -2.572, 17.99], [-15.224, 1.856, 17.956], [-17.98, -2.536, 18.027], [-15.615, -3.99, 17.999], [-17.736, 0.368, 18.099], [-20.449, -3.991, 18.11], [-18.164, -5.478, 17.959], [-20.371, -1.169, 18.101], [-23.092, -5.448, 18.065], [-20.718, -6.879, 17.971], [-22.89, -2.512, 18.075], [-16.121, 0.407, 20.442], [-13.775, -1.044, 20.442], [-11.429, -2.494, 20.442], [-18.666, -1.044, 20.442], [-16.32, -2.494, 20.442], [-13.974, -3.944, 20.442], [-21.212, -2.494, 20.442], [-18.866, -3.944, 20.442], [-16.519, -5.394, 20.442], [-23.757, -3.944, 20.442], [-21.411, -5.394, 20.442], [-19.065, -6.844, 20.442], [-14.69, -2.494, 22.809], [-16.837, 1.857, 22.809], [-14.491, 0.407, 22.809], [-17.235, -3.944, 22.809], [-19.382, 0.407, 22.809], [-17.036, -1.044, 22.809], [-19.78, -5.394, 22.809], [-21.928, -1.044, 22.809], [-19.581, -2.494, 22.809], [-22.326, -6.844, 22.809], [-24.473, -2.494, 22.809], [-22.127, -3.944, 22.809]]}, "run_times": ["search of a film's placings with PET-MAD (102 atoms): 134 s on 16 vCPUs (AMD EPYC).", "r²SCAN+rVV10 relaxation of a slab, 5 runs (48 to 102 atoms): 97 to 429 s each on 16 vCPUs (AMD EPYC, Intel Xeon)."]}